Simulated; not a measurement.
{"series": "A molecule breaks one of a surface atom's bonds (the proton's relay: H₂O; the surface: Ge(100)-(2×1), with one H on each dimer atom; the site: 1; the bond: to H; the atom's end groups: H; the atom's bonds to the solid: 3)", "what_changes": "the etchant", "about": "These values are gathered from the members' own records, and the series may have further members that aren't given here. A pair of members is compared in the methods that have both. The methods disagree on it if two put it in opposite orders, each by more than any stated margin, and it's otherwise too close to tell if one is within that margin. Signs are counted likewise. A percentage is null where the mean size is within the margin. Agreement between methods doesn't show that they're right.", "quantities": [{"quantity": "the barrier from the lowest earlier minimum on the surface to the saddle, in eV", "methods_and_checks": ["Plane-wave PAW DFT on slabs in VASP 6.6.1, with no zero-point terms. A learned potential proposed the structures, r²SCAN+rVV10 converged them, and any other method is a single point on those. Where 17 saddles from the same search were set against experiments, mostly for small molecules on silicon and metals, r²SCAN+rVV10's energy from the gas was off by 0.38 eV on average (70% of their mean size), and too low in 16. Against seven measured activation energies of eliminations from silanes, halodisilanes and germanes in the gas, r²SCAN+rVV10 with zero-point terms was off by 0.18 eV on average (8%), and missed our mark on the changes between like reactions (0.28 eV off, or about 100% of their mean size). On those molecules ωB97M-V (7%) and CCSD(T) (5%) met our marks. The highest step of one atom's removal didn't predict the measured activation energies of eight whole etches of Si and SiO₂, and missed our mark. Three of those, all by halogens or their atoms, had a stage for which no path to a stable product was found, and the other five were off by 0.8 eV on average (about 80%). These checks, and any counts of repeated searches, are from calculations in our DFT code, another code. The quickest 26 of 28 steps that were searched afresh in both codes had the same sort of outcome, though in one a search found only a part of the path. Their r²SCAN+rVV10 barriers and other energies differed by a mean 0.018 eV (under 2%), and by at most 0.05 eV but for two reaction energies (0.13 and 0.28 eV), whose searches probably found different products. The other 2 weren't compared. RPBE has no dispersion term, so can put a state that dispersion binds, as it does a large adsorbed molecule, far too high. The methods' agreement is therefore also counted without it. A value “on a cluster” is a hybrid's on the slab, corrected to the named method on a cluster that is cut from it, and so isn't independent of that hybrid's."], "members": [{"member": "HF", "r²SCAN+rVV10": 1.43, "CCSD(T) on a cluster": 1.91, "HSE06-D3(BJ)": 1.6, "rev-vdW-DF2": 1.27, "RPBE": 1.24, "ωB97M-V on a cluster": 1.77}, {"member": "H₂O", "r²SCAN+rVV10": 1.64, "CCSD(T) on a cluster": 2.16, "HSE06-D3(BJ)": 1.78, "rev-vdW-DF2": 1.51, "RPBE": 1.6, "ωB97M-V on a cluster": 2.06}], "agreement": {"margin": 0.03, "all methods but CCSD(T) on a cluster and RPBE and ωB97M-V on a cluster": {"on_each_member's_sign": {"agree": 2, "disagree": 0}, "on_each_pair's_order": {"agree": 1, "disagree": 0}}, "all methods": {"on_each_member's_sign": {"agree": 2, "disagree": 0}, "on_each_pair's_order": {"agree": 1, "disagree": 0}}, "HSE06-D3(BJ) against r²SCAN+rVV10": {"on_each_member's_sign": {"agree": 2, "disagree": 0}, "on_each_pair's_order": {"agree": 1, "disagree": 0}, "mean_difference": 0.155, "mean_absolute_difference_as_percent_of_the_mean_size": 10.1, "mean_absolute_difference_in_changes_between_members_as_percent_of_their_mean_size": 14.3}, "rev-vdW-DF2 against r²SCAN+rVV10": {"on_each_member's_sign": {"agree": 2, "disagree": 0}, "on_each_pair's_order": {"agree": 1, "disagree": 0}, "mean_difference": -0.145, "mean_absolute_difference_as_percent_of_the_mean_size": 9.4, "mean_absolute_difference_in_changes_between_members_as_percent_of_their_mean_size": 14.3}, "CCSD(T) on a cluster against r²SCAN+rVV10": {"on_each_member's_sign": {"agree": 2, "disagree": 0}, "on_each_pair's_order": {"agree": 1, "disagree": 0}, "mean_difference": 0.5, "mean_absolute_difference_as_percent_of_the_mean_size": 32.6, "mean_absolute_difference_in_changes_between_members_as_percent_of_their_mean_size": 19.0}, "RPBE against r²SCAN+rVV10": {"on_each_member's_sign": {"agree": 2, "disagree": 0}, "on_each_pair's_order": {"agree": 1, "disagree": 0}, "mean_difference": -0.115, "mean_absolute_difference_as_percent_of_the_mean_size": 7.5, "mean_absolute_difference_in_changes_between_members_as_percent_of_their_mean_size": 71.4}, "ωB97M-V on a cluster against r²SCAN+rVV10": {"on_each_member's_sign": {"agree": 2, "disagree": 0}, "on_each_pair's_order": {"agree": 1, "disagree": 0}, "mean_difference": 0.38, "mean_absolute_difference_as_percent_of_the_mean_size": 24.8, "mean_absolute_difference_in_changes_between_members_as_percent_of_their_mean_size": 38.1}}}, {"quantity": "the largest rise on the whole way from the reactants to the products, any desorption included, in eV", "methods_and_checks": ["Plane-wave PAW DFT on slabs in VASP 6.6.1, with no zero-point terms. A learned potential proposed the structures, r²SCAN+rVV10 converged them, and any other method is a single point on those. Where 17 saddles from the same search were set against experiments, mostly for small molecules on silicon and metals, r²SCAN+rVV10's energy from the gas was off by 0.38 eV on average (70% of their mean size), and too low in 16. Against seven measured activation energies of eliminations from silanes, halodisilanes and germanes in the gas, r²SCAN+rVV10 with zero-point terms was off by 0.18 eV on average (8%), and missed our mark on the changes between like reactions (0.28 eV off, or about 100% of their mean size). On those molecules ωB97M-V (7%) and CCSD(T) (5%) met our marks. The highest step of one atom's removal didn't predict the measured activation energies of eight whole etches of Si and SiO₂, and missed our mark. Three of those, all by halogens or their atoms, had a stage for which no path to a stable product was found, and the other five were off by 0.8 eV on average (about 80%). These checks, and any counts of repeated searches, are from calculations in our DFT code, another code. The quickest 26 of 28 steps that were searched afresh in both codes had the same sort of outcome, though in one a search found only a part of the path. Their r²SCAN+rVV10 barriers and other energies differed by a mean 0.018 eV (under 2%), and by at most 0.05 eV but for two reaction energies (0.13 and 0.28 eV), whose searches probably found different products. The other 2 weren't compared. RPBE has no dispersion term, so can put a state that dispersion binds, as it does a large adsorbed molecule, far too high. The methods' agreement is therefore also counted without it. A value “on a cluster” is a hybrid's on the slab, corrected to the named method on a cluster that is cut from it, and so isn't independent of that hybrid's."], "members": [{"member": "HF", "r²SCAN+rVV10": 1.43, "CCSD(T) on a cluster": 1.91, "HSE06-D3(BJ)": 1.6, "rev-vdW-DF2": 1.27, "RPBE": 1.24, "ωB97M-V on a cluster": 1.77}, {"member": "H₂O", "r²SCAN+rVV10": 1.64, "CCSD(T) on a cluster": 2.16, "HSE06-D3(BJ)": 1.78, "rev-vdW-DF2": 1.51, "RPBE": 1.69, "ωB97M-V on a cluster": 2.06}], "agreement": {"margin": 0.03, "all methods but CCSD(T) on a cluster and RPBE and ωB97M-V on a cluster": {"on_each_member's_sign": {"agree": 2, "disagree": 0}, "on_each_pair's_order": {"agree": 1, "disagree": 0}}, "all methods": {"on_each_member's_sign": {"agree": 2, "disagree": 0}, "on_each_pair's_order": {"agree": 1, "disagree": 0}}, "HSE06-D3(BJ) against r²SCAN+rVV10": {"on_each_member's_sign": {"agree": 2, "disagree": 0}, "on_each_pair's_order": {"agree": 1, "disagree": 0}, "mean_difference": 0.155, "mean_absolute_difference_as_percent_of_the_mean_size": 10.1, "mean_absolute_difference_in_changes_between_members_as_percent_of_their_mean_size": 14.3}, "rev-vdW-DF2 against r²SCAN+rVV10": {"on_each_member's_sign": {"agree": 2, "disagree": 0}, "on_each_pair's_order": {"agree": 1, "disagree": 0}, "mean_difference": -0.145, "mean_absolute_difference_as_percent_of_the_mean_size": 9.4, "mean_absolute_difference_in_changes_between_members_as_percent_of_their_mean_size": 14.3}, "CCSD(T) on a cluster against r²SCAN+rVV10": {"on_each_member's_sign": {"agree": 2, "disagree": 0}, "on_each_pair's_order": {"agree": 1, "disagree": 0}, "mean_difference": 0.5, "mean_absolute_difference_as_percent_of_the_mean_size": 32.6, "mean_absolute_difference_in_changes_between_members_as_percent_of_their_mean_size": 19.0}, "RPBE against r²SCAN+rVV10": {"on_each_member's_sign": {"agree": 2, "disagree": 0}, "on_each_pair's_order": {"agree": 1, "disagree": 0}, "mean_difference": -0.07, "mean_absolute_difference_as_percent_of_the_mean_size": 7.8, "mean_absolute_difference_in_changes_between_members_as_percent_of_their_mean_size": 114.3}, "ωB97M-V on a cluster against r²SCAN+rVV10": {"on_each_member's_sign": {"agree": 2, "disagree": 0}, "on_each_pair's_order": {"agree": 1, "disagree": 0}, "mean_difference": 0.38, "mean_absolute_difference_as_percent_of_the_mean_size": 24.8, "mean_absolute_difference_in_changes_between_members_as_percent_of_their_mean_size": 38.1}}}, {"quantity": "the saddle's energy from the gas, in eV", "methods_and_checks": ["Plane-wave PAW DFT on slabs in VASP 6.6.1, with no zero-point terms. A learned potential proposed the structures, r²SCAN+rVV10 converged them, and any other method is a single point on those. Where 17 saddles from the same search were set against experiments, mostly for small molecules on silicon and metals, r²SCAN+rVV10's energy from the gas was off by 0.38 eV on average (70% of their mean size), and too low in 16. Against seven measured activation energies of eliminations from silanes, halodisilanes and germanes in the gas, r²SCAN+rVV10 with zero-point terms was off by 0.18 eV on average (8%), and missed our mark on the changes between like reactions (0.28 eV off, or about 100% of their mean size). On those molecules ωB97M-V (7%) and CCSD(T) (5%) met our marks. The highest step of one atom's removal didn't predict the measured activation energies of eight whole etches of Si and SiO₂, and missed our mark. Three of those, all by halogens or their atoms, had a stage for which no path to a stable product was found, and the other five were off by 0.8 eV on average (about 80%). These checks, and any counts of repeated searches, are from calculations in our DFT code, another code. The quickest 26 of 28 steps that were searched afresh in both codes had the same sort of outcome, though in one a search found only a part of the path. Their r²SCAN+rVV10 barriers and other energies differed by a mean 0.018 eV (under 2%), and by at most 0.05 eV but for two reaction energies (0.13 and 0.28 eV), whose searches probably found different products. The other 2 weren't compared. RPBE has no dispersion term, so can put a state that dispersion binds, as it does a large adsorbed molecule, far too high. The methods' agreement is therefore also counted without it. A value “on a cluster” is a hybrid's on the slab, corrected to the named method on a cluster that is cut from it, and so isn't independent of that hybrid's."], "members": [{"member": "HF", "r²SCAN+rVV10": 0.59, "CCSD(T) on a cluster": 1.27, "HSE06-D3(BJ)": 0.88, "rev-vdW-DF2": 0.53, "RPBE": 1.22, "ωB97M-V on a cluster": 1.04}, {"member": "H₂O", "r²SCAN+rVV10": 0.96, "CCSD(T) on a cluster": 1.58, "HSE06-D3(BJ)": 1.18, "rev-vdW-DF2": 0.92, "RPBE": 1.69, "ωB97M-V on a cluster": 1.43}], "agreement": {"margin": 0.03, "all methods but CCSD(T) on a cluster and RPBE and ωB97M-V on a cluster": {"on_each_member's_sign": {"agree": 2, "disagree": 0}, "on_each_pair's_order": {"agree": 1, "disagree": 0}}, "all methods": {"on_each_member's_sign": {"agree": 2, "disagree": 0}, "on_each_pair's_order": {"agree": 1, "disagree": 0}}, "HSE06-D3(BJ) against r²SCAN+rVV10": {"on_each_member's_sign": {"agree": 2, "disagree": 0}, "on_each_pair's_order": {"agree": 1, "disagree": 0}, "mean_difference": 0.255, "mean_absolute_difference_as_percent_of_the_mean_size": 32.9, "mean_absolute_difference_in_changes_between_members_as_percent_of_their_mean_size": 18.9}, "rev-vdW-DF2 against r²SCAN+rVV10": {"on_each_member's_sign": {"agree": 2, "disagree": 0}, "on_each_pair's_order": {"agree": 1, "disagree": 0}, "mean_difference": -0.05, "mean_absolute_difference_as_percent_of_the_mean_size": 6.5, "mean_absolute_difference_in_changes_between_members_as_percent_of_their_mean_size": 5.4}, "CCSD(T) on a cluster against r²SCAN+rVV10": {"on_each_member's_sign": {"agree": 2, "disagree": 0}, "on_each_pair's_order": {"agree": 1, "disagree": 0}, "mean_difference": 0.65, "mean_absolute_difference_as_percent_of_the_mean_size": 83.9, "mean_absolute_difference_in_changes_between_members_as_percent_of_their_mean_size": 16.2}, "RPBE against r²SCAN+rVV10": {"on_each_member's_sign": {"agree": 2, "disagree": 0}, "on_each_pair's_order": {"agree": 1, "disagree": 0}, "mean_difference": 0.68, "mean_absolute_difference_as_percent_of_the_mean_size": 87.7, "mean_absolute_difference_in_changes_between_members_as_percent_of_their_mean_size": 27.0}, "ωB97M-V on a cluster against r²SCAN+rVV10": {"on_each_member's_sign": {"agree": 2, "disagree": 0}, "on_each_pair's_order": {"agree": 1, "disagree": 0}, "mean_difference": 0.46, "mean_absolute_difference_as_percent_of_the_mean_size": 59.4, "mean_absolute_difference_in_changes_between_members_as_percent_of_their_mean_size": 5.4}}}, {"quantity": "the adsorption energy, in eV", "methods_and_checks": ["Plane-wave PAW DFT on slabs in VASP 6.6.1, with no zero-point terms. A learned potential proposed the structures, r²SCAN+rVV10 converged them, and any other method is a single point on those. Where 17 saddles from the same search were set against experiments, mostly for small molecules on silicon and metals, r²SCAN+rVV10's energy from the gas was off by 0.38 eV on average (70% of their mean size), and too low in 16. Against seven measured activation energies of eliminations from silanes, halodisilanes and germanes in the gas, r²SCAN+rVV10 with zero-point terms was off by 0.18 eV on average (8%), and missed our mark on the changes between like reactions (0.28 eV off, or about 100% of their mean size). On those molecules ωB97M-V (7%) and CCSD(T) (5%) met our marks. The highest step of one atom's removal didn't predict the measured activation energies of eight whole etches of Si and SiO₂, and missed our mark. Three of those, all by halogens or their atoms, had a stage for which no path to a stable product was found, and the other five were off by 0.8 eV on average (about 80%). These checks, and any counts of repeated searches, are from calculations in our DFT code, another code. The quickest 26 of 28 steps that were searched afresh in both codes had the same sort of outcome, though in one a search found only a part of the path. Their r²SCAN+rVV10 barriers and other energies differed by a mean 0.018 eV (under 2%), and by at most 0.05 eV but for two reaction energies (0.13 and 0.28 eV), whose searches probably found different products. The other 2 weren't compared. RPBE has no dispersion term, so can put a state that dispersion binds, as it does a large adsorbed molecule, far too high. The methods' agreement is therefore also counted without it. A value “on a cluster” is a hybrid's on the slab, corrected to the named method on a cluster that is cut from it, and so isn't independent of that hybrid's."], "members": [{"member": "HF", "r²SCAN+rVV10": -0.85, "CCSD(T) on a cluster": -0.65, "HSE06-D3(BJ)": -0.73, "rev-vdW-DF2": -0.74, "RPBE": -0.02, "ωB97M-V on a cluster": -0.73}, {"member": "H₂O", "r²SCAN+rVV10": -0.68, "CCSD(T) on a cluster": -0.59, "HSE06-D3(BJ)": -0.6, "rev-vdW-DF2": -0.59, "RPBE": 0.09, "ωB97M-V on a cluster": -0.62}], "agreement": {"margin": 0.03, "all methods but CCSD(T) on a cluster and RPBE and ωB97M-V on a cluster": {"on_each_member's_sign": {"agree": 2, "disagree": 0}, "on_each_pair's_order": {"agree": 1, "disagree": 0}}, "all methods": {"on_each_member's_sign": {"agree": 0, "disagree": 1, "too_close_to_tell": 1}, "on_each_pair's_order": {"agree": 1, "disagree": 0}}, "HSE06-D3(BJ) against r²SCAN+rVV10": {"on_each_member's_sign": {"agree": 2, "disagree": 0}, "on_each_pair's_order": {"agree": 1, "disagree": 0}, "mean_difference": 0.1, "mean_absolute_difference_as_percent_of_the_mean_size": 13.1, "mean_absolute_difference_in_changes_between_members_as_percent_of_their_mean_size": 23.5}, "rev-vdW-DF2 against r²SCAN+rVV10": {"on_each_member's_sign": {"agree": 2, "disagree": 0}, "on_each_pair's_order": {"agree": 1, "disagree": 0}, "mean_difference": 0.1, "mean_absolute_difference_as_percent_of_the_mean_size": 13.1, "mean_absolute_difference_in_changes_between_members_as_percent_of_their_mean_size": 11.8}, "CCSD(T) on a cluster against r²SCAN+rVV10": {"on_each_member's_sign": {"agree": 2, "disagree": 0}, "on_each_pair's_order": {"agree": 1, "disagree": 0}, "mean_difference": 0.145, "mean_absolute_difference_as_percent_of_the_mean_size": 19.0, "mean_absolute_difference_in_changes_between_members_as_percent_of_their_mean_size": 64.7}, "RPBE against r²SCAN+rVV10": {"on_each_member's_sign": {"agree": 0, "disagree": 1, "too_close_to_tell": 1}, "on_each_pair's_order": {"agree": 1, "disagree": 0}, "mean_difference": 0.8, "mean_absolute_difference_as_percent_of_the_mean_size": 104.6, "mean_absolute_difference_in_changes_between_members_as_percent_of_their_mean_size": 35.3}, "ωB97M-V on a cluster against r²SCAN+rVV10": {"on_each_member's_sign": {"agree": 2, "disagree": 0}, "on_each_pair's_order": {"agree": 1, "disagree": 0}, "mean_difference": 0.09, "mean_absolute_difference_as_percent_of_the_mean_size": 11.8, "mean_absolute_difference_in_changes_between_members_as_percent_of_their_mean_size": 35.3}}}, {"quantity": "the reaction energy, in eV", "methods_and_checks": ["Plane-wave PAW DFT on slabs in VASP 6.6.1, with no zero-point terms. A learned potential proposed the structures, r²SCAN+rVV10 converged them, and any other method is a single point on those. Where 17 saddles from the same search were set against experiments, mostly for small molecules on silicon and metals, r²SCAN+rVV10's energy from the gas was off by 0.38 eV on average (70% of their mean size), and too low in 16. Against seven measured activation energies of eliminations from silanes, halodisilanes and germanes in the gas, r²SCAN+rVV10 with zero-point terms was off by 0.18 eV on average (8%), and missed our mark on the changes between like reactions (0.28 eV off, or about 100% of their mean size). On those molecules ωB97M-V (7%) and CCSD(T) (5%) met our marks. The highest step of one atom's removal didn't predict the measured activation energies of eight whole etches of Si and SiO₂, and missed our mark. Three of those, all by halogens or their atoms, had a stage for which no path to a stable product was found, and the other five were off by 0.8 eV on average (about 80%). These checks, and any counts of repeated searches, are from calculations in our DFT code, another code. The quickest 26 of 28 steps that were searched afresh in both codes had the same sort of outcome, though in one a search found only a part of the path. Their r²SCAN+rVV10 barriers and other energies differed by a mean 0.018 eV (under 2%), and by at most 0.05 eV but for two reaction energies (0.13 and 0.28 eV), whose searches probably found different products. The other 2 weren't compared. RPBE has no dispersion term, so can put a state that dispersion binds, as it does a large adsorbed molecule, far too high. The methods' agreement is therefore also counted without it. A value “on a cluster” is a hybrid's on the slab, corrected to the named method on a cluster that is cut from it, and so isn't independent of that hybrid's."], "members": [{"member": "HF", "r²SCAN+rVV10": -0.37, "CCSD(T) on a cluster": -0.22, "HSE06-D3(BJ)": -0.21, "rev-vdW-DF2": -0.4, "RPBE": -0.32, "ωB97M-V on a cluster": -0.28}, {"member": "H₂O", "r²SCAN+rVV10": -0.01, "CCSD(T) on a cluster": 0.09, "HSE06-D3(BJ)": 0.12, "rev-vdW-DF2": -0.04, "RPBE": 0.1, "ωB97M-V on a cluster": 0.08}], "agreement": {"margin": 0.03, "all methods but CCSD(T) on a cluster and RPBE and ωB97M-V on a cluster": {"on_each_member's_sign": {"agree": 1, "disagree": 1}, "on_each_pair's_order": {"agree": 1, "disagree": 0}}, "all methods": {"on_each_member's_sign": {"agree": 1, "disagree": 1}, "on_each_pair's_order": {"agree": 1, "disagree": 0}}, "HSE06-D3(BJ) against r²SCAN+rVV10": {"on_each_member's_sign": {"agree": 1, "disagree": 0, "too_close_to_tell": 1}, "on_each_pair's_order": {"agree": 1, "disagree": 0}, "mean_difference": 0.145, "mean_absolute_difference_as_percent_of_the_mean_size": 76.3, "mean_absolute_difference_in_changes_between_members_as_percent_of_their_mean_size": 8.3}, "rev-vdW-DF2 against r²SCAN+rVV10": {"on_each_member's_sign": {"agree": 1, "disagree": 0, "too_close_to_tell": 1}, "on_each_pair's_order": {"agree": 1, "disagree": 0}, "mean_difference": -0.03, "mean_absolute_difference_as_percent_of_the_mean_size": 15.8, "mean_absolute_difference_in_changes_between_members_as_percent_of_their_mean_size": 0.0}, "CCSD(T) on a cluster against r²SCAN+rVV10": {"on_each_member's_sign": {"agree": 1, "disagree": 0, "too_close_to_tell": 1}, "on_each_pair's_order": {"agree": 1, "disagree": 0}, "mean_difference": 0.125, "mean_absolute_difference_as_percent_of_the_mean_size": 65.8, "mean_absolute_difference_in_changes_between_members_as_percent_of_their_mean_size": 13.9}, "RPBE against r²SCAN+rVV10": {"on_each_member's_sign": {"agree": 1, "disagree": 0, "too_close_to_tell": 1}, "on_each_pair's_order": {"agree": 1, "disagree": 0}, "mean_difference": 0.08, "mean_absolute_difference_as_percent_of_the_mean_size": 42.1, "mean_absolute_difference_in_changes_between_members_as_percent_of_their_mean_size": 16.7}, "ωB97M-V on a cluster against r²SCAN+rVV10": {"on_each_member's_sign": {"agree": 1, "disagree": 0, "too_close_to_tell": 1}, "on_each_pair's_order": {"agree": 1, "disagree": 0}, "mean_difference": 0.09, "mean_absolute_difference_as_percent_of_the_mean_size": 47.4, "mean_absolute_difference_in_changes_between_members_as_percent_of_their_mean_size": 0.0}}}]}